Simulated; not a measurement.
{"formula": "TiCoPd", "space_group": "C2/m", "property": "electric field gradients and quadrupole couplings", "method": {"name": "r²SCAN", "program": "our DFT code", "known_error": "In our tests on 74 crystals, none a known magnet or with a U, 83 quadrupole couplings lay typically 10% from the measured ones, but small ones can be far off, and in four salts with nearly degenerate d orbitals Fe's Mössbauer splittings were mostly 1.6 to 3 times too large."}, "notes": ["The gradients are for atoms at rest. Vzz is the tensor's principal value of largest size. A coupling is the size of eQVzz/h, for the isotope's tabulated quadrupole moment Q (Stone, IAEA, INDC(NDS)-0833, 2021).", "The gradient at Pd is what is left of large parts that cancel. In our repeats of gradients over 0.3 × 10²¹ V/m² that passed our other checks, our DFT code's and VASP's sizes differed by over a quarter at 3 of 36 sites of Pd and 12 of 55 of Pt.", "The gradients are those of the magnetic state, whose order, uneven filling of the orbitals or slight distortion can give a site a gradient or an asymmetry that the structure's symmetry forbids. Where it makes a site's atoms differ, the largest is given. An NQR line leaves out the hyperfine field of that order, which would split it.", "The remaining notes are on the crystal's structure and ground state.", "r²SCAN puts the magnetic metals Cr, Fe and Co too low in energy beside many of their compounds, so one that has been made can seem unstable, most of all where that element is among its competing phases.", "r²SCAN can give a metal moments that are too large, or that the real one lacks, and can choose the wrong order."], "caution": "Some of these results are doubtful; see the notes after them.", "values": {"sites": {"Ti": {"Vzz_1e21_V_per_m2": -0.86, "asymmetry": 0.17, "isotope": "49Ti", "quadrupole_coupling_size_MHz": 5.14, "highest_NQR_line_MHz": 1.1}, "Co": {"Vzz_1e21_V_per_m2": 2.37, "asymmetry": 0.43, "Vzz_axis": "at 78° to its shortest bond (to Co)", "isotope": "59Co", "quadrupole_coupling_size_MHz": 24.1, "highest_NQR_line_MHz": 5.06}, "Pd": {"Vzz_1e21_V_per_m2": -2.39, "asymmetry": 0.35, "isotope": "105Pd", "quadrupole_coupling_size_MHz": 38.1, "highest_NQR_line_MHz": 11.2}}}, "structure": {"cell": {"a": 9.137, "b": 3.004, "c": 6.483, "beta": 110.48}, "sites": [["Ti", "4i", 0.0172, 0, 0.2419], ["Co", "4i", 0.3397, 0, 0.9539], ["Pd", "4i", 0.3329, 0, 0.389]], "relaxed_in": "r²SCAN", "starting_structure": "a calculated one from the Alexandria database"}, "ground_state": {"method": "r²SCAN", "program": "our DFT code", "energy_above_hull_meV_per_atom": 51, "magnetic_order": "antiferromagnetic"}, "notes_on_the_results": {"notes": ["By Löwdin's projections, Co's d orbitals hold 7.75 electrons, and dxy + dx²−y² − (dxz + dyz)/2 − dz² is +0.02, with z along the axis of Vzz. These counts move charge from anions to cations, so they compare only between sites with like neighbours, and to about 0.03 electron. A positive imbalance makes Vzz more positive, but uneven p orbitals, which aren't counted, often outweigh it.", "At Ti and Pd, a coarser mesh of k-points may change the gradient by up to a quarter, or by 0.04 × 10²¹ V/m² where it is small."]}, "run_times": {"this_property": ["Our DFT code, r²SCAN single point with electric field gradients, 2 runs (12 atoms, spin-polarised): 40 s (576 k-points) and 76 s (1,152 k-points) on 16 vCPUs (AMD EPYC).", "Our DFT code, r²SCAN single point (12 atoms, 576 k-points, spin-polarised): 46 s on 16 vCPUs (AMD EPYC).", "Together these used 43 vCPU-minutes."]}}